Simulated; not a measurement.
{"formula": "SrPd7Sb2P2", "space_group": "C2/m", "property": "relaxed structure and formation energy", "method": {"name": "r²SCAN", "program": "dft", "known_error": "On compounds other than oxides and halides in our tests, it missed measured formation enthalpies by 0.06 eV per atom and volumes by 1.6% on average. Its competing phases and elements may have used any of our builds. Put on one zero, their energies agreed within 0.13 meV per atom in nine of ten, but about one magnetic run in fifty ended in another state."}, "notes": ["A learned potential took the relaxation's first steps, and DFT finished it. No distortion of lower symmetry was looked for, except any that an order of spins or orbitals brings, so the crystal may be unstable against one.", "The values with spin–orbit coupling rest on a further run, with no atom moved. All the others leave it out.", "The hull is built from a list of measured and predicted phases of these elements, in the same method. Most of those were relaxed by a learned potential and then loosely by DFT, which in a few left the potential's cell as it was.", "In our tests the cohesive energies of 22 transition metals missed by 0.4 eV per atom on average, and a compound carries its elements' errors in proportion.", "The states at the Fermi level are averaged over about 0.1 eV.", "A label such as Pd1 counts that element's sites, in the structure's order.", "Our list of phases has no other structure of this formula, so none was compared."], "structure": {"cell": {"a": 5.982, "b": 5.924, "c": 12.833, "beta": 93.77}, "sites": [["Sr", "2a", 0, 0, 0], ["Pd", "2b", 0, 0.5, 0], ["Pd", "4i", 0.3686, 0, 0.5906], ["Pd", "8j", 0.1304, 0.244, 0.742], ["Sb", "4i", 0.156, 0, 0.4009], ["P", "4i", 0.4007, 0, 0.826]], "relaxed_in": "r²SCAN", "before_relaxation": {"source": "a calculated one from the Alexandria database", "space_group": "C2/m", "cell": {"a": 6.047, "b": 5.93, "c": 12.935, "beta": 93.69}, "sites": [["Sr", "2a", 0, 0, 0], ["Pd", "2b", 0, 0.5, 0], ["Pd", "4i", 0.3693, 0, 0.5904], ["Pd", "8j", 0.131, 0.2446, 0.7428], ["Sb", "4i", 0.1543, 0, 0.4015], ["P", "4i", 0.3998, 0, 0.8266]]}}, "values": {"formation_energy_eV_per_atom": -0.551, "energy_above_hull_meV_per_atom": 105, "cohesive_energy_eV_per_atom": 4.08, "band_gap_eV": 0.0, "states_at_fermi_level_per_eV_per_atom": 0.44, "unenhanced_sommerfeld_coefficient_mJ_per_K2_per_mol_of_atoms": 1.04, "density_g_per_cm3": 8.33, "volume_Å3_per_atom": 18.91, "magnetic_order": "none", "formation_energy_with_spin_orbit_eV_per_atom": -0.545, "band_gap_with_spin_orbit_eV": 0.0, "states_at_fermi_level_with_spin_orbit_per_eV_per_atom": 0.45, "dimensions_of_bonding": 3, "is_polar": false, "nearest_neighbours_Å": {"Pd–P": 2.27, "Pd–Sb": 2.67, "Sr–Pd": 2.96}, "neighbours": {"Sr": "4 Pd (2 at 2.96 and 2 at 2.99 Å) and 2 P at 3.38 Å [4 more P at 3.73 Å]", "Pd1": "2 P at 2.27 Å (180° apart) and 4 Sr (2 at 2.96 and 2 at 2.99 Å)", "Pd2": "5 Sb at 2.67 to 3.15 Å and 5 Pd (2 at 2.85, 2 at 2.87 and 1 at 2.89 Å)", "Pd3": "2 P at 2.35 and 2.37 Å (126° apart), 2 Sb at 2.76 and 2.82 Å and 6 Pd at 2.85 to 3.03 Å", "Sb": "9 Pd at 2.67 to 3.15 Å", "P": "5 Pd (1 at 2.27, 2 at 2.35 and 2 at 2.37 Å) and 1 Sr at 3.38 Å [distorted PPd₅Sr trigonal prism]"}, "shortest_distances_of_other_pairs_Å": {"Sb–Sb": 3.25}, "lowest_mixture_of_other_formulas": [{"formula": "SrPd6P2", "space_group": "Pa-3", "share_of_atoms": 0.375, "formation_energy_eV_per_atom": -0.739, "structure_is_by_analogy": true}, {"formula": "PdSb", "space_group": "P6_3/mmc", "share_of_atoms": 0.333, "formation_energy_eV_per_atom": -0.429, "structure_is_from": "the Materials Project"}, {"formula": "SrPd4P2", "space_group": "Pnma", "share_of_atoms": 0.292, "formation_energy_eV_per_atom": -0.808, "structure_is_by_analogy": true}], "energy_above_that_mixture_meV_per_atom": 105}, "notes_on_the_results": {"notes": ["The formation energy is relative to fcc Sr (ferromagnetic in r²SCAN, unlike the real metal; the moments lower that metal by about 8 meV per Sr atom), fcc Pd (ferromagnetic in r²SCAN, unlike the real metal; the moments lower that metal by about 10 meV per Pd atom), rhombohedral Sb and black P (measured enthalpies usually start from red P or else from white P, which lies higher).", "No lower state came from starting with parallel spins."]}, "run_times": {"relaxation_and_ground_state": ["The learned potential PET-MAD, first guess at the structure, which DFT may not use (12 atoms): 17 s on 4 vCPUs (AMD EPYC).", "r²SCAN single point, 2 runs (12 atoms): 30 s (48 k-points, spin-polarised) and 36 s (147 k-points, light settings) on 4 vCPUs (Intel Xeon).", "r²SCAN single point, 3 runs (12 atoms): from 13 s to 16 s (both of those: 147 k-points, spin-polarised, light settings) on 16 vCPUs (Intel Xeon), summing to 44 s.", "r²SCAN relaxation, 2 runs (12 atoms): 26 s (192 k-points, 8 steps) and 44 s (400 k-points, 6 steps) on 16 vCPUs (Intel Xeon).", "r²SCAN single point with band energies (12 atoms, 196 k-points, bands at 282 k-points): 24 s on 16 vCPUs (Intel Xeon).", "r²SCAN single point with density of states (12 atoms, 98 k-points, 784-point k-mesh for the density of states): 18 s on 16 vCPUs (Intel Xeon).", "r²SCAN+SOC single point with density of states (12 atoms, 98 k-points, 784-point k-mesh for the density of states): 77 s on 16 vCPUs (Intel Xeon).", "Together these used 68 vCPU-minutes."]}}